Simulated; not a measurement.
{"formula": "Fr2PoBr4Cl2", "space_group": "I4/mmm", "property": "orbital make-up of the electronic states", "method": {"name": "r²SCAN+rVV10, with Löwdin's projections of the states", "program": "our DFT code", "known_error": "In our tests on 61 crystals, our DFT code and VASP agreed within 0.05 eV on a centre and 1 point on a share nine times in ten, but another choice of orbitals often changes a share by 10 to 60% of itself, and typically moves a centre by 0.1 eV, or by 0.3 for an early metal's d and 0.7 for a metal's p."}, "notes": ["Our DFT code projects the states on free atoms' orbitals, made orthogonal by Löwdin's method, and our own script averages over energy, so counts and shares are approximate.", "A shell's centre is the mean energy of the middle 80% of its filled states, over all its element's atoms, and its marks are the means around their 10% and 90% points. Its count includes its share of the bonds, so a formally empty shell has one too.", "Energies are from the valence-band top, and states are counted down to −17 eV. A shell may have gaps between its marks, so its centre is a mean and needn't be a level. Weight in a distant band can pull a mark far out, and the centre too.", "The shares of the highest filled and the lowest empty state are means over any states that are degenerate with them. Those within 0.3 eV can differ, since a flatter band nearby can outweigh that state.", "The rest of the states lies in shells that aren't named, such as most elements' outer s, or in no orbital, as between the atoms. Most metals' empty p shells aren't projected on, so their neighbours' counts and shares take in part of that weight.", "These states are calculated without spin–orbit coupling, which would split Br 4p and Po 6p.", "The remaining notes are on the crystal's structure and ground state.", "Nearly all the compounds of Fr and Po from which the hull is built are copies of like elements' compounds, so a missing competing phase is likelier than usual.", "Without spin–orbit coupling, the gap in r²SCAN+rVV10 of a compound of Pb, Bi or Po can be far wider than the real one, as it is in PbTe and Bi₂Te₃.", "With spin–orbit coupling a gap in r²SCAN+rVV10 is usually too narrow, so it needn't be nearer the real one than the gap without."], "structure": {"cell": {"a": 7.696, "c": 10.942}, "sites": [["Fr", "4d", 0, 0.5, 0.25], ["Po", "2a", 0, 0, 0], ["Br", "8h", 0.2543, 0.2543, 0], ["Cl", "4e", 0, 0, 0.2393]], "relaxed_in": "r²SCAN+rVV10", "starting_structure": "a guess, made by putting other elements into another crystal's structure, with its cell estimated from like compounds, by learned potentials and a fit to DFT's volumes"}, "values": {"filled_shells": {"Po 6p": {"electrons_per_atom": 2.6, "centre_eV": null, "lower_mark_eV": null, "upper_mark_eV": -3.7}, "Br 4p": {"electrons_per_atom": 5.5, "centre_eV": -1.2, "lower_mark_eV": -3.2, "upper_mark_eV": -0.4}, "Cl 3p": {"electrons_per_atom": 5.5, "centre_eV": -1.7, "lower_mark_eV": -3.7, "upper_mark_eV": -0.7}}, "shares_within_0.3_eV_of_the_valence_band_top_percent": {"Br 4p": 80, "Cl 3p": 12, "the rest": 8}, "shares_within_0.3_eV_of_the_conduction_band_bottom_percent": {"Po 6p": 54, "Br 4p": 31, "Cl 3p": 6, "the rest": 9}, "shares_of_the_highest_filled_state_percent": {"Br 4p": 77, "Cl 3p": 12, "the rest": 11}, "shares_of_the_lowest_empty_state_percent": {"Po 6p": 56, "Br 4p": 28, "Cl 3p": 7, "the rest": 9}}, "ground_state": {"method": "r²SCAN+rVV10", "program": "our DFT code", "energy_above_hull_meV_per_atom": 4, "magnetic_order": "none"}, "notes_on_the_results": {"notes": ["Part of Po 6p lies far down, among the s bands, which pull its lower mark down to −12.8 eV, and can pull its centre too, which comes out at −4.66 eV, so neither is given as a value."]}, "run_times": {"this_property": ["Our DFT code, r²SCAN+rVV10 single point with density of states (9 atoms, 5×5×5 k-mesh, 10×10×10 k-mesh for the density of states): 20 s on 16 vCPUs (Intel Xeon)."]}}